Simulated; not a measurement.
{"formula": "Na2BeGeO4", "space_group": "P2_1/c", "property": "lattice thermal conductivity", "of": {"temperature_K": 600}, "method": {"name": "the phonons' Boltzmann equation with three-phonon, four-phonon and isotope scattering, and wave-like tunnelling between branches, on forces from r²SCAN", "program": "The DFT code, phono3py 4.13 and FourPhonon 1.3, with our own scripts for the force constants", "known_error": "In our test of r²SCAN near 300 K on 7 crystals with such strongly damped phonons, it was typically a factor of 1.4 from the measured value, and mostly too low."}, "notes": ["The crystal is taken as perfectly ordered, and any mixing of its elements on one kind of site, as in a solid solution, would usually lower the conductivity, and greatly if their masses differ widely.", "The conductivity is a mean over directions, for the perfect lattice as it is at 0 K, whether or not that survives to this temperature.", "The force constants were fitted to the forces in 70 randomly displaced supercells, with Born charges found by perturbation theory with r²SCAN.", "The strongest bonds set the cubic forces' share, which says little of a loosely held atom.", "The carriers' medians are weighted by the heat that each mode carries, and that of the free path needn't be the product of the other two. These medians follow whichever modes still carry the heat, so more scattering can raise them.", "Branches are counted from the lowest at each wavevector.", "The phonons' mesh has 135 wavevectors, and a listed mode's share of the heat is that of all its equivalent wavevectors together. The modes nearest Γ also stand for the longer waves that the mesh misses, so their shares, and those of the lowest frequencies, depend on the mesh. The four-phonon rates are sampled at random, so the lifetime and share of a mode that is scattered mostly that way can be far off.", "Tunnelling between branches is in the conductivity, and is left out of the shares of the heat and of the medians.", "An element's sites are numbered in the order in which the structure lists them.", "Wavevectors q are in the reciprocal axes of the conventional cell.", "The remaining notes are on the crystal's structure and ground state.", "The gap in r²SCAN is typically 20 to 30% too narrow, by our tests."], "caution": "Some of these results are doubtful; see the notes after them.", "values": {"conductivity_W_per_m_K": 2.1, "conductivity_by_axis_W_per_m_K": {"a": 2.4, "b": 2.1, "c": 1.8}, "isotopically_pure_conductivity_W_per_m_K": 2.1, "conductivity_in_100_nm_grains_W_per_m_K": 1.9, "conductivity_by_axis_within_one_100_nm_grain_W_per_m_K": {"a": 2.2, "b": 1.9, "c": 1.7}, "frequency_below_which_heat_is_carried_in_100_nm_grains_cm-1": {"50%": 72, "90%": 268}, "percent_of_heat_by_the_lowest_three_branches_in_100_nm_grains": 62, "lattice_thermal_diffusivity_mm2_per_s": 0.65, "isochoric_heat_capacity_MJ_per_m3_K": 3.29, "heat_carriers": {"median_free_path_nm": 10, "median_speed_km_per_s": 3.4, "median_lifetime_ps": 2.8, "percent_of_heat_capacity_that_carries_half_the_heat": 0.49}, "frequency_below_which_heat_is_carried_cm-1": {"50%": 64, "90%": 247}, "percent_of_heat_by_frequency_cm-1": {"0 to 50": 35, "50 to 100": 39, "100 to 150": 10, "150 to 200": 5, "200 to 250": 2, "250 to 300": 3, "300 to 350": 1, "350 to 400": 1, "over 400": 5}, "percent_of_heat_by_branch": {"1": 25, "2": 30, "3": 13, "4": 4, "5": 8, "6": 1, "7 to 96": 19}, "modes_that_carry_the_most_heat": [{"branch": 2, "at": "q = (0, 1/9, 0)", "equivalent_wavevectors": 2, "frequency_cm-1": 31, "speed_km_per_s": 4.1, "lifetime_ps": 15, "percent_of_heat": 4.3}, {"branch": 1, "at": "q = (0, 0, 1/3)", "equivalent_wavevectors": 2, "frequency_cm-1": 40, "speed_km_per_s": 3.6, "lifetime_ps": 11, "percent_of_heat": 4.1}, {"branch": 2, "at": "q = (1/5, 0, 0)", "equivalent_wavevectors": 2, "frequency_cm-1": 37, "speed_km_per_s": 3.9, "lifetime_ps": 11, "percent_of_heat": 3.8}, {"branch": 1, "at": "q = (0, 1/9, 0)", "equivalent_wavevectors": 2, "frequency_cm-1": 26, "speed_km_per_s": 3.4, "lifetime_ps": 19, "percent_of_heat": 3.7}, {"branch": 1, "at": "q = (1/5, 0, 0)", "equivalent_wavevectors": 2, "frequency_cm-1": 36, "speed_km_per_s": 3.8, "lifetime_ps": 9.7, "percent_of_heat": 3.3}, {"branch": 3, "at": "q = (0, 1/9, 0)", "equivalent_wavevectors": 2, "frequency_cm-1": 44, "speed_km_per_s": 5.9, "lifetime_ps": 5.7, "percent_of_heat": 3.2}, {"branch": 2, "at": "q = (1/5, 1/9, 0)", "equivalent_wavevectors": 4, "frequency_cm-1": 46, "speed_km_per_s": 3.9, "lifetime_ps": 5.4, "percent_of_heat": 3.0}, {"branch": 3, "at": "q = (1/5, 0, 0)", "equivalent_wavevectors": 2, "frequency_cm-1": 66, "speed_km_per_s": 6.7, "lifetime_ps": 2.8, "percent_of_heat": 2.9}], "heat_capacity_weighted_anharmonic_linewidth_percent_of_frequency": 5.8, "that_linewidth_without_four_phonon_scattering_percent": 3.7, "cubic_forces_at_classical_thermal_displacements_percent_of_harmonic": 23, "four_phonon_percent_of_heat_carrying_phonons_scattering": 22, "tunnelling_percent_of_conductivity": 36}, "structure": {"cell": {"a": 7.221, "b": 4.996, "c": 10.088, "beta": 90.29}, "sites": [["Na", "4e", 0.0009, 0.2096, 0.3906], ["Na", "4e", 0.2606, 0.6844, 0.3627], ["Be", "4e", 0.4995, 0.6566, 0.0871], ["Ge", "4e", 0.279, 0.1557, 0.1601], ["O", "4e", 0.0517, 0.2379, 0.1222], ["O", "4e", 0.3123, 0.6882, 0.6269], ["O", "4e", 0.3142, 0.218, 0.3306], ["O", "4e", 0.4545, 0.171, 0.5747]], "relaxed_in": "r²SCAN", "starting_structure": "a calculated one from the Materials Project"}, "ground_state": {"method": "r²SCAN", "program": "dft", "energy_above_hull_meV_per_atom": 0, "magnetic_order": "none"}, "notes_on_the_results": {"notes": ["The conductivity would be 24% higher without four-phonon scattering, and unchanged in the relaxation-time approximation.", "Our own correction for the longest sound waves, which phono3py's mesh samples poorly, gives 13% of the conductivity.", "The grains' walls are taken to scatter every phonon. The conductivity in grains includes 0.76 W/(m K) of tunnelling, which was calculated again with the walls' scattering added to the modes' widths. The values by axis within one grain include tunnelling.", "Tunnelling isn't calculated again for the mean values without four-phonon scattering and with one isotope of each element, but is held at 0.76 W/(m K).", "By the fitted force constants, the lowest optical mode at Γ is 90 cm⁻¹, with 47% of its kinetic energy on Na (35% on Na1 and 12% on Na2), 34% on O (21% on O1) and 16% on Ge; and the lowest mode of the waves that double the cell, at q = (0, 0, 1/2), is 58 cm⁻¹, with 38% of its kinetic energy on Ge, 33% on O and 25% on Na (13% on Na1 and 12% on Na2). A mode can be low because its atoms are heavy, so these shares needn't show which atom is held most loosely.", "At 600 K its phonons are strongly damped. Heat then also shifts their frequencies, which is left out, and can change the value by a third or more.", "A separate calculation of its harmonic spectrum, by frozen waves, found no imaginary mode at its own wavevectors."]}, "run_times": {"this_property": ["Drawing of randomly displaced supercells: 4 s on 4 vCPUs (AMD EPYC).", "r²SCAN single point, 74 runs: from 7 s (96 atoms, 3 k-points) to 38 s (160 atoms, 4 k-points) on 16 vCPUs (AMD EPYC), summing to 18 min.", "r²SCAN DFPT permittivity and Born charges with their ground state (32 atoms, 32 k-points, further k-points of its own for the field's response): 23 s on 16 vCPUs (AMD EPYC).", "phono3py and FourPhonon, phonon Boltzmann transport with three-phonon scattering and randomly sampled four-phonon processes, after a fit of force constants to given forces (32 atoms, 135 three-phonon q-points): 7.1 min on 16 vCPUs (AMD EPYC).", "Together these used 6.8 vCPU-hours."]}}